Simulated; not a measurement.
{"formula": "ZrCu4Al8", "space_group": "I4/mmm", "property": "relaxed structure and formation energy", "method": {"name": "r²SCAN", "program": "dft", "known_error": "On alloys and other crystals with few anions or none in our tests, it missed measured formation enthalpies by 0.05 eV per atom and volumes by 1.5% on average. Its competing phases and elements may have used any of our builds. Put on one zero, their energies agreed within 0.13 meV per atom in nine of ten, but about one magnetic run in fifty ended in another state."}, "notes": ["A learned potential took the relaxation's first steps, and DFT finished it. No distortion of lower symmetry was looked for, except any that an order of spins or orbitals brings, so the crystal may be unstable against one.", "The hull is built from a list of measured and predicted phases of these elements, in the same method. Most of those were relaxed by a learned potential and then loosely by DFT, which in a few left the potential's cell as it was.", "In our tests the cohesive energies of 22 transition metals missed by 0.4 eV per atom on average, and a compound carries its elements' errors in proportion.", "The states at the Fermi level are averaged over about 0.1 eV.", "A label such as Al1 counts that element's sites, in the structure's order.", "The formation energy is relative to ω-Zr (lower in r²SCAN than its usual form), fcc Cu and fcc Al.", "Our list of phases has no other structure of this formula, so none was compared."], "structure": {"cell": {"a": 8.632, "c": 5.047}, "sites": [["Zr", "2a", 0, 0, 0], ["Cu", "8f", 0.25, 0.25, 0.25], ["Al", "8i", 0.3452, 0, 0], ["Al", "8j", 0.2845, 0.5, 0]], "relaxed_in": "r²SCAN", "before_relaxation": {"source": "a calculated one from the Open Quantum Materials Database", "space_group": "I4/mmm", "cell": {"a": 8.69, "c": 5.089}, "sites": [["Zr", "2a", 0, 0, 0], ["Cu", "8f", 0.25, 0.25, 0.25], ["Al", "8i", 0.3453, 0, 0], ["Al", "8j", 0.2845, 0.5, 0]]}}, "values": {"formation_energy_eV_per_atom": -0.294, "energy_above_hull_meV_per_atom": 35, "cohesive_energy_eV_per_atom": 4.14, "band_gap_eV": 0.0, "states_at_fermi_level_per_eV_per_atom": 0.27, "unenhanced_sommerfeld_coefficient_mJ_per_K2_per_mol_of_atoms": 0.63, "density_g_per_cm3": 4.96, "volume_Å3_per_atom": 14.46, "magnetic_order": "none", "dimensions_of_bonding": 3, "is_polar": false, "nearest_neighbours_Å": {"Cu–Al": 2.52, "Zr–Al": 2.98}, "neighbours": {"Zr": "12 Al (4 at 2.98 and 8 at 3.14 Å) and 8 Cu at 3.30 Å", "Cu": "8 Al (4 at 2.52 and 4 at 2.63 Å), 2 Cu at 2.52 Å and 2 Zr at 3.30 Å [icosahedron]", "Al1": "4 Cu at 2.63 Å, 9 Al (5 at 2.67 to 2.80 and 4 at 3.15 Å) and 1 Zr at 2.98 Å", "Al2": "4 Cu at 2.52 Å, 6 Al (2 at 2.63, 2 at 2.76 and 2 at 2.80 Å) and 2 Zr at 3.14 Å [distorted icosahedron]"}, "lowest_mixture_of_other_formulas": [{"formula": "CuAl2", "space_group": "Fm-3m", "share_of_atoms": 0.462, "formation_energy_eV_per_atom": -0.211, "structure_is_from": "the Materials Project"}, {"formula": "ZrCu6Al6", "space_group": "Immm", "share_of_atoms": 0.333, "formation_energy_eV_per_atom": -0.373, "structure_is_from": "Alexandria"}, {"formula": "ZrAl3", "space_group": "I4/mmm", "share_of_atoms": 0.205, "formation_energy_eV_per_atom": -0.525, "structure_is_from": "the Materials Project"}], "energy_above_that_mixture_meV_per_atom": 35}, "notes_on_the_results": {"notes": ["No lower state came from starting with parallel or opposed spins."]}, "run_times": {"relaxation_and_ground_state": ["The learned potential PET-MAD, first guess at the structure, which DFT may not use (13 atoms): 16 s on 4 vCPUs (AMD EPYC).", "r²SCAN single point, 7 runs (13 atoms): from 9 s (160 k-points, light settings) to 17 s (500 k-points) on 4 vCPUs (AMD EPYC), summing to 89 s.", "r²SCAN single point, 3 runs (26 atoms, spin-polarised, light settings): from 12 s (80 k-points) to 18 s (96 k-points) on 16 vCPUs (AMD EPYC), summing to 45 s.", "r²SCAN relaxation (13 atoms, 180 k-points, 5 steps): 9 s on 16 vCPUs (AMD EPYC).", "r²SCAN single point with band energies (13 atoms, 256 k-points, bands at 140 k-points): 9 s on 16 vCPUs (AMD EPYC).", "Together these used 24 vCPU-minutes."]}}